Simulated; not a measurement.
{"what": "the O 1s and Si 2p XPS lines at a defect", "defect": "a dangling bond on Si, backed by one Ge, one O and one Si", "passivant": "O", "place": "0.6 Å into the Si₀.₇₅Ge₀.₂₅ from interface 1, the upper (001) face of Si₀.₇₅Ge₀.₂₅ under SiO₂", "stack": "HfO₂/SiO₂ on Si₀.₇₅Ge₀.₂₅(001)", "series": ["XPS lines: one dangling bond's passivants (at H102, a dangling bond on Si, backed by one Ge, one O and one Si) in a stack of HfO₂/SiO₂ on Si₀.₇₅Ge₀.₂₅(001), by the passivant"], "model": "The clean cell has 289 atoms and is 10.9 × 10.9 Å in the plane. It repeats 16 Å of Si₀.₇₅Ge₀.₂₅, 6 Å of amorphous SiO₂, 10 Å of amorphous HfO₂ and 6 Å of amorphous SiO₂, with no vacuum. The cell is a periodic stack of 16 Å of Si₀.₇₅Ge₀.₂₅(001), at Si's r²SCAN lattice in the plane, and 10 Å of amorphous HfO₂, of about 9.5 g/cm³, with 6 Å of amorphous SiO₂ between them on each side. The alloy is ordered, and its outermost plane on each face is all Si. The channel's two faces have 24 Si–O and 4 Si–H bonds, and 2 Si–Si between their own atoms. The film has just enough oxygen to close every shell. The learned potentials NEP89 and PET-MAD melted the film and cooled it over about 160 ps, with restraints that kept the faces' chosen bonds, the layers and a small dipole, and kept it from crystallising. It was chosen from several such quenches for a clean gap and a weak field in the channel, in r²SCAN, as HfO₂/SiO₂ on Si(001), whose elements were then changed. r²SCAN made and undid 12 defects in it, to let it settle, and relaxed its atoms and its period. A real interface has many local structures, and this is only one model.", "method": "XPS binding energies by ΔSCF in VASP 6.6.1, with plane waves to 420 eV and PAW potentials, in the screened hybrid HSE06, the meta-GGA r²SCAN and the GGA PBEsol, each self-consistent. A binding energy is the total energy with one core electron taken from one atom, less the ground state's, with the atoms held. The valence electrons relax about the hole. The hole is spherical and has no spin, and the other core electrons are frozen, so there are no multiplets, spin–orbit splittings, satellites or widths. The structures were relaxed beforehand in our DFT code's HSE06. The runs have the one k-point (¼, ¼, ¼). The electron leaves the cell, and the hole's periodic images are removed by this study's own solution of Komsa and Pasquarello's model, with the layers' calculated optical permittivities. That leaves a lone hole at its nearest interface, with the thick layer on each side going on for ever, and with any layer of under 8.5 Å between them as it is. No layer has free carriers. The defect has the lowest form that a search found near its site, from starts that were built by rule or proposed by learned potentials. It's named as it was built, and its bonds show what it became. Only a few of the added and near atoms have a hole. Most near ones were picked for a bond to an added atom or for the largest change of their potential in our DFT code, so they aren't typical. Each charge has the spin that a search for lower electronic states found in our DFT code, and keeps it with the hole. Of the charges that stayed at the defect, those given are up to three that HSE06 has lowest as the Fermi level crosses the gap of Si₀.₇₅Ge₀.₂₅, with the one at its top, and the neutral one of a bare O vacancy. None under −4 was tried, and those over +4 only for some impurities and added protons. The defect's own images are removed by that model too, with static permittivities, and its cell is lined up with the clean stack at the far atoms. The PAW files are Ge_d_GW, H, Hf_sv_GW, O and Si_GW. VASP's warning from BRMIX comes once, as a charged cell's run starts from neutral atoms' densities, and is harmless there. Where mixing didn't settle, a run went on by direct minimisation, and any error from FEXCP is that first try's.", "known_errors": "Against measurements, this study's HSE06 values (r²SCAN's at metals) were off on average by 0.32 eV (28.4%) in 55 shifts of atoms at interfaces or defects (with the right sign in 50 of the 51 of 0.3 eV or more), 0.33 eV (12.1%) in 16 shifts between layers (with the right sign in 16 of the 16 of 0.3 eV or more) and 0.42 eV (42% of a typical shift of 1 eV) in 38 lines counted from another element's or from a metal's Fermi level. Our marks are 25% with nine right signs in ten for each of the first two groups, and 0.5 eV for the third. By those, the first misses. Without GeO₂'s values, whose miss led us to change Ge's PAW file, the first group was 0.29 eV (26.6%) off, and the first misses. 49 more measured values have no calculated one. A measured peak's assignment to a bonding is itself often inferred, and some were measured on another shell, as Ga's and Ge's 3d. Of the shifts in the first two groups, O's 12 were 0.50 eV (32.1%) off; Si's 36 were 0.20 eV (10.8%) off. As a test of the frozen core, HSE06's shifts between gas molecules were set against all-electron ΔSCF in PySCF: O 1s was, on average over 15 shifts, 0.02 eV (1%) off; Si 2p was, on average over 5 shifts, 0.26 eV (12%) too large. In r²SCAN, a cell of twice the area moved six shifts in three clean stacks by up to 0.04 eV (4% of a shift of 1 eV), and a 4 × 4 mesh of k-points by up to 0.01. A shift between two layers includes this model's interface dipole. Its error can only be judged from the band offsets, which have the functional's own error too. In our DFT code's HSE06 its barrier for holes from amorphous HfO₂ into amorphous SiO₂, as a mean over its interfaces, is 0.54 eV (53%) under the median of 2 laboratories' measurements. Over this study's defects the size checks average 0.02, 0.03 and 0.07 eV at charges 0, ±1 and ±2 (about 9, 3 and 6% of the initial-state changes), though far-reaching forms have none. At ±3 and ±4, where few have one, the correction for the defect's images averages 0.4 eV (25%). No higher charge has one, so those are the least sure. ", "notes": ["With the defect in charge +1, the defect has rebonded, and left the site at which it was built.", "A hole and its periodic images can pull an empty level under the filled ones, and the lowest state then has electrons in that level, which sudden photoemission need not put there. Where that happened or was likely, or the run didn't settle, the value is instead that of the state which direct minimisation reaches from the ground state's orbitals, with no empty bands, of which VASP warns. That is so in r²SCAN and PBEsol for O212 in the clean stack, O247 in the clean stack and O142 in the clean stack."], "conventions": "A shift is positive where the binding energy is higher, and counts from a layer's mean line in the clean stack: O 1s from that of the amorphous SiO₂ between interfaces 1 and 2 and Si 2p from that of the Si₀.₇₅Ge₀.₂₅. A mean line is that of the layer's regular inner atoms, with their mean initial state and the mean screening of up to three of them. A shift's initial-state part is that of the core's Kohn–Sham level in the ground state, and its final-state part is the rest, which comes from how the hole is screened. Each binding energy is calculated as a difference from the same line in a gas, and put on an absolute scale by the measured O 1s at 539.9 eV in H₂O (as given in Huang, J. Chem. Theory Comput., 20, 7990, 2024) and Si 2p at 107.3 eV in SiH₄ (as given in Ozaki, arXiv:1607.05544, 2016). A shift uses no measured value. The valence edge of Si₀.₇₅Ge₀.₂₅ is its bulk's, at the layer's middle in the clean stack, in each functional's own bands, and a crystal's includes spin–orbit coupling. Its distance from this cell's last filled level is our DFT code's, with r²SCAN's for PBEsol. A measurement from the Fermi level is higher by that level's height over the edge. An IAO charge is an atom's charge in our DFT code's intrinsic atomic orbitals, in HSE06, without the hole. Atoms keep their numbers in the clean stack. A depth counts from the plane that divides two layers, which an interface's own atoms can lie on either side of. Interface 1 is the upper (001) face of Si₀.₇₅Ge₀.₂₅ under SiO₂. Interface 2 is the first interface of SiO₂ with HfO₂. Interface 3 is the second interface of SiO₂ with HfO₂. Interface 4 is the lower (001) face of Si₀.₇₅Ge₀.₂₅ under SiO₂. Added atoms follow the last. A change is an atom's binding energy with the defect, less its own in the clean stack. Places in Å count from the defect's centre, with z across the layers. In the model of the images the defect is three Gaussian charges of either sign, at that centre and 4 Å above and below it, which add up to its own and are fitted to the far atoms' levels.", "mean_lines_of_the_clean_stack": [{"line": "Si 2p", "layer": "Si₀.₇₅Ge₀.₂₅", "inner_atoms": 48, "of_which_a_hole_counts_in_the_mean": 1, "shift_eV": "the zero", "Si 2p binding energy from the valence edge of Si₀.₇₅Ge₀.₂₅, eV": {"HSE06": 99.41, "r²SCAN": 99.54, "PBEsol": 99.83}, "standard_deviation_of_their_initial_state_shifts_in_PBEsol_eV": 0.08, "slope_of_the_layer's_initial_state_shifts_along_z_in_PBEsol_eV_per_nm": 0.04, "part of the line that is screening by the other layers, in the continuum model, eV": 0.02}, {"line": "Si 2p", "layer": "amorphous SiO₂ between interfaces 1 and 2", "inner_atoms": 9, "of_which_a_hole_counts_in_the_mean": 3, "shift_eV": {"HSE06": 3.74, "r²SCAN": 3.82, "PBEsol": 3.44}, "Si 2p binding energy from the valence edge of Si₀.₇₅Ge₀.₂₅, eV": {"HSE06": 103.14, "r²SCAN": 103.36, "PBEsol": 103.27}, "standard_deviation_of_their_initial_state_shifts_in_PBEsol_eV": 0.21, "slope_of_the_layer's_initial_state_shifts_along_z_in_PBEsol_eV_per_nm": -0.34, "part of the line that is screening by the other layers, in the continuum model, eV": -0.55}, {"line": "O 1s", "layer": "amorphous SiO₂ between interfaces 1 and 2", "inner_atoms": 14, "of_which_a_hole_counts_in_the_mean": 3, "shift_eV": "the zero", "O 1s binding energy from the valence edge of Si₀.₇₅Ge₀.₂₅, eV": {"HSE06": 532.23, "r²SCAN": 532.53, "PBEsol": 532.67}, "standard_deviation_of_their_initial_state_shifts_in_PBEsol_eV": 0.16, "slope_of_the_layer's_initial_state_shifts_along_z_in_PBEsol_eV_per_nm": -0.34, "part of the line that is screening by the other layers, in the continuum model, eV": -0.55}, {"line": "O 1s", "layer": "amorphous HfO₂", "inner_atoms": 27, "of_which_a_hole_counts_in_the_mean": 3, "shift_eV": {"HSE06": -1.34, "r²SCAN": -1.39, "PBEsol": -1.31}, "O 1s binding energy from the valence edge of Si₀.₇₅Ge₀.₂₅, eV": {"HSE06": 530.89, "r²SCAN": 531.14, "PBEsol": 531.36}, "standard_deviation_of_their_initial_state_shifts_in_PBEsol_eV": 0.23, "slope_of_the_layer's_initial_state_shifts_along_z_in_PBEsol_eV_per_nm": 0.02, "part of the line that is screening by the other layers, in the continuum model, eV": 0.01}, {"line": "Si 2p", "layer": "amorphous SiO₂ between interfaces 3 and 4", "inner_atoms": 8, "of_which_a_hole_counts_in_the_mean": 3, "shift_eV": {"HSE06": 3.93, "r²SCAN": 4.02, "PBEsol": 3.61}, "Si 2p binding energy from the valence edge of Si₀.₇₅Ge₀.₂₅, eV": {"HSE06": 103.34, "r²SCAN": 103.55, "PBEsol": 103.44}, "standard_deviation_of_their_initial_state_shifts_in_PBEsol_eV": 0.53, "slope_of_the_layer's_initial_state_shifts_along_z_in_PBEsol_eV_per_nm": -0.11, "part of the line that is screening by the other layers, in the continuum model, eV": -0.56}, {"line": "O 1s", "layer": "amorphous SiO₂ between interfaces 3 and 4", "inner_atoms": 16, "of_which_a_hole_counts_in_the_mean": 3, "shift_eV": {"HSE06": 0.05, "r²SCAN": 0.04, "PBEsol": 0.03}, "O 1s binding energy from the valence edge of Si₀.₇₅Ge₀.₂₅, eV": {"HSE06": 532.28, "r²SCAN": 532.57, "PBEsol": 532.7}, "standard_deviation_of_their_initial_state_shifts_in_PBEsol_eV": 0.33, "slope_of_the_layer's_initial_state_shifts_along_z_in_PBEsol_eV_per_nm": -0.11, "part of the line that is screening by the other layers, in the continuum model, eV": -0.55}], "the_same_atoms_in_the_clean_stack": [{"atom": "Si91", "place": "0.6 Å into the Si₀.₇₅Ge₀.₂₅ from interface 1", "bonds_angstrom": {"H102": 1.477, "O97": 1.66, "Si88": 2.32, "Ge81": 2.339}, "iao_charge": 0.69, "Si 2p shift, eV": {"HSE06": 0.95, "r²SCAN": 1.0, "PBEsol": 0.85}, "parts_of_PBEsol's_shift_eV": {"initial_state": 0.25, "final_state": 0.6}}, {"atom": "O129", "place": "2.3 Å into the amorphous SiO₂ from interface 1", "bonds_angstrom": {"Si175": 1.618, "Si217": 1.627}, "bond_angles_degrees": [149], "iao_charge": -0.93, "O 1s shift, eV": {"HSE06": -0.11, "r²SCAN": -0.11, "PBEsol": -0.09}, "parts_of_PBEsol's_shift_eV": {"initial_state": -0.03, "final_state": -0.06}}], "with_the_defect": [{"charge": "+1", "net_spin_moment_mu_B": 0, "Fermi levels at which our DFT code's HSE06 has it lowest of the charges that stayed at the defect, in eV over the valence edge of Si₀.₇₅Ge₀.₂₅ where that layer comes nearest, in a gap of 0.91 eV": [0.0, 0.35], "place": "0.2 Å into the Si₀.₇₅Ge₀.₂₅ from interface 1", "new_bonds_angstrom": {"Ge81–O290": 1.87, "Si91–O129": 1.9, "Si91–O290": 1.59}, "broken_bonds_angstrom": {"Ge81–Si91": 3.05}, "atoms_with_a_hole": [{"atom": "O290", "which": "added", "place": "0.3 Å into the Si₀.₇₅Ge₀.₂₅ from interface 1", "bonds_angstrom": {"Si91": 1.59, "Ge81": 1.866}, "bond_angles_degrees": [123], "iao_charge": -0.85, "O 1s shift, eV": {"HSE06": -1.14, "r²SCAN": -1.19, "PBEsol": -1.18}, "parts_of_PBEsol's_shift_eV": {"initial_state": 0.19, "final_state": -1.37}}, {"atom": "Si91", "which": "bonded to the added O", "place": "at interface 1", "bonds_angstrom": {"O290": 1.59, "O97": 1.607, "O129": 1.902, "Si88": 2.35}, "iao_charge": 1.36, "Si 2p shift, eV": {"HSE06": 3.15, "r²SCAN": 3.08, "PBEsol": 2.68}, "parts_of_PBEsol's_shift_eV": {"initial_state": 1.94, "final_state": 0.74}, "change_eV": {"HSE06": 2.2, "r²SCAN": 2.07, "PBEsol": 1.84}, "parts_of_PBEsol's_change_eV": {"initial_state": 1.69, "final_state": 0.15}}, {"atom": "O129", "which": "2.3 Å from the defect's centre", "place": "1.8 Å into the amorphous SiO₂ from interface 1", "bonds_angstrom": {"Si175": 1.78, "Si217": 1.786, "Si91": 1.902}, "bond_angles_degrees": [112, 122, 126], "iao_charge": -0.83, "O 1s shift, eV": {"HSE06": 1.79, "r²SCAN": 1.73, "PBEsol": 1.57}, "parts_of_PBEsol's_shift_eV": {"initial_state": 2.44, "final_state": -0.87}, "change_eV": {"HSE06": 1.9, "r²SCAN": 1.84, "PBEsol": 1.66}, "parts_of_PBEsol's_change_eV": {"initial_state": 2.47, "final_state": -0.81}}], "near_atoms_angstrom": {"O290": [0.77, -0.14, -0.14], "Si91": [-0.77, 0.14, 0.14], "O97": [-1.63, -1.22, 0.19], "O129": [-0.98, 0.54, 1.99], "Ge81": [1.38, -1.13, -1.6], "Si88": [-1.57, 1.63, -1.49], "O272": [0.76, -1.44, 2.56], "Si217": [-0.69, -0.88, 3.03], "Si94": [-2.67, -2.39, -0.33], "Si175": [-1.36, 2.18, 2.57], "O101": [2.86, -2.11, 0.98], "Si90": [2.39, -2.84, -0.38], "O107": [-2.31, 2.8, 1.43], "Si119": [2.32, -1.99, 2.49], "O237": [-2.03, -1.8, 2.88], "Si76": [2.66, 0.33, -2.93], "Si96": [-3.07, 2.63, -0.04], "Ge80": [-2.92, 0.2, -2.9], "O99": [-4.2, 1.5, 0.28]}, "PBEsol's initial-state changes of the near atoms' lines, with no hole, eV": {"Si91 2p": 1.69, "O97 1s": 0.57, "O129 1s": 2.47, "Ge81 2p": 0.83, "Si88 2p": 0.54, "O272 1s": 0.6, "Si217 2p": 0.98, "Si94 2p": 0.33, "Si175 2p": 1.05, "O101 1s": 0.27, "Si90 2p": 0.18, "O107 1s": 0.62, "Si119 2p": 0.34, "O237 1s": 0.65, "Si76 2p": 0.2, "Si96 2p": 0.29, "Ge80 2p": 0.31, "O99 1s": 0.34}}, {"charge": "−1", "net_spin_moment_mu_B": 0, "Fermi levels at which our DFT code's HSE06 has it lowest of the charges that stayed at the defect, in eV over the valence edge of Si₀.₇₅Ge₀.₂₅ where that layer comes nearest, in a gap of 0.91 eV": [0.35, 0.91], "place": "0.3 Å into the amorphous SiO₂ from interface 1", "new_bonds_angstrom": {"Si91–O290": 1.59, "Si217–O290": 1.73}, "atoms_with_a_hole": [{"atom": "O290", "which": "added", "place": "1.1 Å into the amorphous SiO₂ from interface 1", "bonds_angstrom": {"Si91": 1.595, "Si217": 1.73}, "bond_angles_degrees": [134], "iao_charge": -0.9, "O 1s shift, eV": {"HSE06": -2.09, "r²SCAN": -2.06, "PBEsol": -1.97}, "parts_of_PBEsol's_shift_eV": {"initial_state": -1.25, "final_state": -0.72}}, {"atom": "Si91", "which": "bonded to the added O", "place": "0.4 Å into the Si₀.₇₅Ge₀.₂₅ from interface 1", "bonds_angstrom": {"O290": 1.595, "O97": 1.625, "Ge81": 2.366, "Si88": 2.372}, "iao_charge": 1.12, "Si 2p shift, eV": {"HSE06": 1.09, "r²SCAN": 1.15, "PBEsol": 0.98}, "parts_of_PBEsol's_shift_eV": {"initial_state": 0.26, "final_state": 0.72}, "change_eV": {"HSE06": 0.14, "r²SCAN": 0.15, "PBEsol": 0.13}, "parts_of_PBEsol's_change_eV": {"initial_state": 0.01, "final_state": 0.12}}, {"atom": "O129", "which": "2.7 Å from the defect's centre", "place": "2.5 Å into the amorphous SiO₂ from interface 1", "bonds_angstrom": {"Si175": 1.578, "Si217": 1.743}, "bond_angles_degrees": [141], "iao_charge": -0.94, "O 1s shift, eV": {"HSE06": -1.91, "r²SCAN": -1.88, "PBEsol": -1.79}, "parts_of_PBEsol's_shift_eV": {"initial_state": -1.56, "final_state": -0.23}, "change_eV": {"HSE06": -1.8, "r²SCAN": -1.77, "PBEsol": -1.69}, "parts_of_PBEsol's_change_eV": {"initial_state": -1.54, "final_state": -0.15}}], "near_atoms_angstrom": {"O290": [0.27, 0.06, 0.75], "Si91": [-0.27, -0.06, -0.75], "O97": [-1.5, -1.12, -0.68], "Si217": [-0.33, -0.45, 2.29], "O129": [-1.43, 0.9, 2.17], "Ge81": [1.34, -1.03, -2.18], "Si88": [-1.31, 1.7, -1.95], "O272": [1.18, -1.32, 2.42], "O237": [-1.54, -1.65, 2.21], "O101": [2.96, -1.89, 0.43], "Si94": [-2.53, -2.33, -0.96], "Si175": [-1.44, 2.47, 2.21], "Si90": [2.46, -2.63, -0.91], "O205": [0.06, 3.11, 2.16], "Si119": [2.61, -1.88, 2.02], "O221": [-0.25, -0.19, 3.97], "Si96": [-2.87, 2.74, -0.52], "Ge73": [-0.02, -2.47, -3.57], "Ge80": [-2.74, 0.33, -3.39]}, "PBEsol's initial-state changes of the near atoms' lines, with no hole, eV": {"Si91 2p": 0.01, "O97 1s": -0.57, "Si217 2p": -0.46, "O129 1s": -1.54, "Ge81 2p": -0.22, "Si88 2p": -0.13, "O272 1s": -1.68, "O237 1s": -0.92, "O101 1s": -0.48, "Si94 2p": -0.48, "Si175 2p": -0.84, "Si90 2p": -0.3, "O205 1s": -0.42, "Si119 2p": -0.95, "O221 1s": -0.68, "Si96 2p": -0.3, "Ge73 2p": -0.16, "Ge80 2p": -0.15}}], "agreement_of_the_functionals_on_the_changes": {"margin": 0.1, "all methods": {"on_each_atom's_sign": {"agree": 4, "disagree": 0}, "on_each_pair's_order": {"agree": 6, "disagree": 0}}, "r²SCAN against HSE06": {"on_each_atom's_sign": {"agree": 4, "disagree": 0}, "on_each_pair's_order": {"agree": 6, "disagree": 0}, "mean_difference": -0.0375, "mean_absolute_difference_as_percent_of_the_mean_size": 3.8, "mean_absolute_difference_in_changes_between_atoms_as_percent_of_their_mean_size": 4.0}, "PBEsol against HSE06": {"on_each_atom's_sign": {"agree": 4, "disagree": 0}, "on_each_pair's_order": {"agree": 6, "disagree": 0}, "mean_difference": -0.125, "mean_absolute_difference_as_percent_of_the_mean_size": 11.9, "mean_absolute_difference_in_changes_between_atoms_as_percent_of_their_mean_size": 11.9}}, "median minutes for one hole on 32 CPUs, with each functional starting from the last one's orbitals": {"PBEsol": 14.3, "r²SCAN": 11.7, "HSE06": 74.0}, "run_times": ["single points of the ground state in VASP, in PBEsol, then r²SCAN, then HSE06, 3 runs (289 atoms): 4,429 to 6,618 s each on 32 vCPUs (AMD EPYC, Intel Xeon).", "single points with a core hole in VASP, in PBEsol, then r²SCAN, then HSE06, 24 runs (289 atoms): 3,864 to 10,759 s each on 32 vCPUs (AMD EPYC, Intel Xeon).", "single points with a core hole and no empty bands in VASP, from PBEsol's ground state, in PBEsol, then r²SCAN, 3 runs (289 atoms): 1,570 to 3,064 s each on 32 vCPUs (AMD EPYC, Intel Xeon)."]}